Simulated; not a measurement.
{"formula": "Na2PbF6", "space_group": "P-31m", "property": "spin–orbit splittings at the band edges", "method": {"name": "r²SCAN with spin–orbit coupling", "program": "dft", "known_error": "In our tests on 11 semiconductors with no atom heavier than tellurium, r²SCAN's split-off energies were typically 5% under the measured ones (in Carrier and Wei, arXiv:cond-mat/0403409), while its gaps are usually too narrow, and its spin splittings have had only one test against measurement (Sakano et al., arXiv:1205.3005)."}, "notes": ["The bands, and so the gap, were made self-consistent with spin–orbit coupling, with no atom moved.", "The crystal has an inversion, which with time reversal keeps every level twofold, so no band's spins are split.", "The remaining notes are on the crystal's structure and ground state.", "The gap of a halide in r²SCAN is typically 25 to 35% too narrow, by our tests."], "structure": {"cell": {"a": 5.526, "c": 4.836}, "sites": [["Na", "2c", "1/3", "2/3", 0], ["Pb", "1b", 0, 0, 0.5], ["F", "6k", 0.3089, 0, 0.2543]], "relaxed_in": "r²SCAN", "starting_structure": "a calculated one, made by putting other elements into a structure from the Materials Project or the Crystallography Open Database and relaxing it with the learned potential PET-OMat"}, "values": {"r²SCAN_gap_without_the_coupling_eV": 4.17, "r²SCAN_gap_with_the_coupling_eV": 4.19, "valence_top_at": "M", "conduction_bottom_at": "Γ", "valence_spin_splitting_meV": 0, "valence_spin_splitting_coefficient_α_eV_Å": 0, "conduction_spin_splitting_meV": 0, "conduction_spin_splitting_coefficient_α_eV_Å": 0}, "ground_state": {"method": "r²SCAN", "program": "dft", "energy_above_hull_meV_per_atom": 0, "magnetic_order": "none"}, "notes_on_the_results": {"notes": ["Without the coupling, neither edge is a threefold level that lies clear of the other bands, so no split-off energy is given."]}, "run_times": {"this_property": ["r²SCAN+SOC single point with band energies (9 atoms, 80 k-points, with a search for the band edges over many further k-points): 8 s on 16 vCPUs (AMD EPYC)."]}}